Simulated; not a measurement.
{"material": "amorphous BeGeO₃ on GaN", "family": "amorphous insulators on GaN and silicon carbide", "design": {"channel": "GaN", "host": "Be", "guest": "Ge", "share": 0.5, "nitrogen": 0}, "what": "one periodic stack of amorphous BeGeO₃ and GaN(0001), with two interfaces", "formula": "Be27Ga120Ge27H18N120O90", "method": "Quenched from the melt with the learned potential PET-MAD, and partly relaxed in r²SCAN with the channel's inner planes held. The barriers use this stack's line-up, HSE06 edges for the channel, and dielectric-dependent PBE0 edges for the vibrating glass. The channel is two mirrored halves, whose backs are capped with hydrogen and face each other across a gap.", "check_against_measurements": {"summary": "Barriers for holes were compared with 18 photoemission values from three groups, mostly of simple oxides on GaN. A change of insulator within one group's values was 0.63 eV off, against 1.03 eV for predicting no change, but among the metal oxides alone it was hardly better than predicting no change. Barriers for electrons failed the same check (1.6 eV off, no better than no change), and oxynitrides, the interface's own dipole and the other properties are unchecked.", "properties": {"barrier for holes": {"bar": "missed, with an error in a change of 0.63 eV, where 0.5 was allowed and predicting no change gives 1.03", "least_change_taken_as_resolved": "0.65 eV"}}, "failed": {"barrier for electrons": "an error in a change of 1.63 eV, against a bar of 0.50 and 1.60 for predicting no change"}}, "known_limit": "Against 12 measured cases on GaN and SiC, ten of this method's conduction edges were within about 0.8 eV, as often high as low. MgO's was about 3 eV too low, and that of an oxide of Al and Ti 1.5 eV too high. So a change in the barrier for electrons between insulators was no better than predicting none.", "caveats": ["By our own rule, a cell is partly crystallised if its cations' strongest Bragg peak is over half a perfect crystal's. Glassy ones have 0.15 to 0.4 of it, and some lie between.", "The hybrid's gaps of these glasses can miss those of real films by about 2 eV either way. Silica's is 9.9 eV against a measured 8.9 (Afanas'ev and Stesmans, 2000), and MgO's barriers on GaN are 2.3 eV for holes and 0.1 for electrons, against a measured 1.2 and 2.8 (Supardan and colleagues, 2019)."], "quench_ps": 14.7, "partly_crystallised": false, "strongest_bragg_peak_of_the_cations": 0.252, "barriers_ev": {"electrons": 1.902, "holes": 1.782}, "r2scan_gap_at_one_k_point_ev": 1.984, "largest_force_left_ev_angstrom": 0.081, "structure_from_learned_potential": {"lattice_angstrom": [[9.567, 5.524, 0.0], [-9.567, 5.524, 0.0], [0.0, 0.0, 47.135]], "sites_fractional": [["Ga", 0.0004, 0.5052, 0.5937], ["Ga", 0.1734, 0.8362, 0.5969], ["Ga", 0.005, 0.0062, 0.5891], ["Ga", 0.1705, 0.3423, 0.5971], ["Ga", 0.3361, 0.6653, 0.5923], ["Ga", 0.3382, 0.1663, 0.5994], ["Ga", 0.4993, 0.4949, 0.5948], ["Ga", 0.667, 0.8325, 0.5965], ["Ga", 0.5063, 0.0014, 0.5959], ["Ga", 0.6747, 0.3441, 0.5977], ["Ga", 0.8423, 0.675, 0.5903], ["Ga", 0.8415, 0.1775, 0.5972], ["N", 0.1685, 0.6701, 0.5815], ["N", 0.3397, 0.0031, 0.5824], ["N", 0.1736, 0.1747, 0.5837], ["N", 0.3357, 0.4996, 0.5805], ["N", 0.5052, 0.8346, 0.5808], ["N", 0.5025, 0.3288, 0.5824], ["N", 0.6674, 0.6672, 0.5822], ["N", 0.835, 0.0038, 0.5829], ["N", 0.6719, 0.1729, 0.5837], ["N", 0.8352, 0.5027, 0.5796], ["N", 0.0144, 0.8466, 0.5795], ["N", 0.0041, 0.3388, 0.5811], ["Ga", 0.1664, 0.6675, 0.5401], ["Ga", 0.3344, 0.0009, 0.5412], ["Ga", 0.1705, 0.1701, 0.5406], ["Ga", 0.3332, 0.4994, 0.5398], ["Ga", 0.5009, 0.8342, 0.54], ["Ga", 0.5006, 0.3316, 0.5411], ["Ga", 0.6653, 0.6664, 0.5402], ["Ga", 0.8318, 0.0007, 0.5402], ["Ga", 0.6673, 0.1681, 0.5415], ["Ga", 0.8328, 0.4983, 0.5393], ["Ga", 0.003, 0.8347, 0.5386], ["Ga", 0.0006, 0.3337, 0.5403], ["N", 0.0, 0.5, 0.5266], ["N", 0.1667, 0.8333, 0.5266], ["N", 0.0, 0.0, 0.5266], ["N", 0.1667, 0.3333, 0.5266], ["N", 0.3333, 0.6667, 0.5266], ["N", 0.3333, 0.1667, 0.5266], ["N", 0.5, 0.5, 0.5266], ["N", 0.6667, 0.8333, 0.5266], ["N", 0.5, 0.0, 0.5266], ["N", 0.6667, 0.3333, 0.5266], ["N", 0.8333, 0.6667, 0.5266], ["N", 0.8333, 0.1667, 0.5266], ["Ga", 0.0, 0.5, 0.4851], ["Ga", 0.1667, 0.8333, 0.4851], ["Ga", 0.0, 0.0, 0.4851], ["Ga", 0.1667, 0.3333, 0.4851], ["Ga", 0.3333, 0.6667, 0.4851], ["Ga", 0.3333, 0.1667, 0.4851], ["Ga", 0.5, 0.5, 0.4851], ["Ga", 0.6667, 0.8333, 0.4851], ["Ga", 0.5, 0.0, 0.4851], ["Ga", 0.6667, 0.3333, 0.4851], ["Ga", 0.8333, 0.6667, 0.4851], ["Ga", 0.8333, 0.1667, 0.4851], ["N", 0.1667, 0.6667, 0.4715], ["N", 0.3333, 1.0, 0.4715], ["N", 0.1667, 0.1667, 0.4715], ["N", 0.3333, 0.5, 0.4715], ["N", 0.5, 0.8333, 0.4715], ["N", 0.5, 0.3333, 0.4715], ["N", 0.6667, 0.6667, 0.4715], ["N", 0.8333, 1.0, 0.4715], ["N", 0.6667, 0.1667, 0.4715], ["N", 0.8333, 0.5, 0.4715], ["N", 0.0, 0.8333, 0.4715], ["N", 1.0, 0.3333, 0.4715], ["Ga", 0.1667, 0.6667, 0.43], ["Ga", 0.3333, 1.0, 0.43], ["Ga", 0.1667, 0.1667, 0.43], ["Ga", 0.3333, 0.5, 0.43], ["Ga", 0.5, 0.8333, 0.43], ["Ga", 0.5, 0.3333, 0.43], ["Ga", 0.6667, 0.6667, 0.43], ["Ga", 0.8333, 1.0, 0.43], ["Ga", 0.6667, 0.1667, 0.43], ["Ga", 0.8333, 0.5, 0.43], ["Ga", 0.0, 0.8333, 0.43], ["Ga", 1.0, 0.3333, 0.43], ["N", 0.0, 0.5, 0.4164], ["N", 0.1667, 0.8333, 0.4164], ["N", 0.0, 0.0, 0.4164], ["N", 0.1667, 0.3333, 0.4164], ["N", 0.3333, 0.6667, 0.4164], ["N", 0.3333, 0.1667, 0.4164], ["N", 0.5, 0.5, 0.4164], ["N", 0.6667, 0.8333, 0.4164], ["N", 0.5, 0.0, 0.4164], ["N", 0.6667, 0.3333, 0.4164], ["N", 0.8333, 0.6667, 0.4164], ["N", 0.8333, 0.1667, 0.4164], ["Ga", 0.0, 0.5, 0.3749], ["Ga", 0.1667, 0.8333, 0.3749], ["Ga", 0.0, 0.0, 0.3749], ["Ga", 0.1667, 0.3333, 0.3749], ["Ga", 0.3333, 0.6667, 0.3749], ["Ga", 0.3333, 0.1667, 0.3749], ["Ga", 0.5, 0.5, 0.3749], ["Ga", 0.6667, 0.8333, 0.3749], ["Ga", 0.5, 0.0, 0.3749], ["Ga", 0.6667, 0.3333, 0.3749], ["Ga", 0.8333, 0.6667, 0.3749], ["Ga", 0.8333, 0.1667, 0.3749], ["N", 0.1667, 0.6667, 0.3613], ["N", 0.3333, 1.0, 0.3613], ["N", 0.1667, 0.1667, 0.3613], ["N", 0.3333, 0.5, 0.3613], ["N", 0.5, 0.8333, 0.3613], ["N", 0.5, 0.3333, 0.3613], ["N", 0.6667, 0.6667, 0.3613], ["N", 0.8333, 1.0, 0.3613], ["N", 0.6667, 0.1667, 0.3613], ["N", 0.8333, 0.5, 0.3613], ["N", 0.0, 0.8333, 0.3613], ["N", 1.0, 0.3333, 0.3613], ["H", 0.3333, 1.0, 0.3396], ["H", 0.1667, 0.1667, 0.3396], ["H", 0.3333, 0.5, 0.3396], ["H", 0.5, 0.8333, 0.3396], ["H", 0.6667, 0.6667, 0.3396], ["H", 0.6667, 0.1667, 0.3396], ["H", 0.8333, 0.5, 0.3396], ["H", 0.0, 0.8333, 0.3396], ["H", 1.0, 0.3333, 0.3396], ["Ga", 0.9998, 0.5007, 0.0012], ["Ga", 0.1645, 0.8315, 0.0018], ["Ga", 0.9958, 0.9927, 0.0021], ["Ga", 0.1666, 0.3285, 0.0001], ["Ga", 0.3249, 0.6569, 1.0], ["Ga", 0.3334, 0.1649, 0.0008], ["Ga", 0.5032, 0.501, 0.0013], ["Ga", 0.6679, 0.8328, 0.9988], ["Ga", 0.4993, 0.9984, 0.9999], ["Ga", 0.6736, 0.3304, 0.9981], ["Ga", 0.8323, 0.6614, 0.0023], ["Ga", 0.8396, 0.165, 0.0011], ["N", 0.1674, 0.6668, 0.0144], ["N", 0.3337, 0.9994, 0.014], ["N", 0.1646, 0.1613, 0.0132], ["N", 0.3324, 0.4957, 0.0144], ["N", 0.4952, 0.827, 0.0115], ["N", 0.504, 0.3312, 0.0122], ["N", 0.6684, 0.6678, 0.014], ["N", 0.8323, 0.9953, 0.0153], ["N", 0.6694, 0.163, 0.013], ["N", 0.8313, 0.4951, 0.0149], ["N", 0.9977, 0.8294, 0.0153], ["N", 0.0052, 0.336, 0.0139], ["Ga", 0.167, 0.6666, 0.0554], ["Ga", 0.3337, 1.0, 0.0553], ["Ga", 0.1664, 0.1662, 0.0552], ["Ga", 0.333, 0.4995, 0.0553], ["Ga", 0.4996, 0.8323, 0.0541], ["Ga", 0.5015, 0.3334, 0.0545], ["Ga", 0.6673, 0.6678, 0.0552], ["Ga", 0.8328, 0.9991, 0.0557], ["Ga", 0.6673, 0.1667, 0.0546], ["Ga", 0.8328, 0.4989, 0.0555], ["Ga", 0.9996, 0.8328, 0.056], ["Ga", 0.001, 0.3339, 0.0551], ["N", 0.0, 0.5, 0.0687], ["N", 0.1667, 0.8333, 0.0687], ["N", 0.0, 0.0, 0.0687], ["N", 0.1667, 0.3333, 0.0687], ["N", 0.3333, 0.6667, 0.0687], ["N", 0.3333, 0.1667, 0.0687], ["N", 0.5, 0.5, 0.0687], ["N", 0.6667, 0.8333, 0.0687], ["N", 0.5, 0.0, 0.0687], ["N", 0.6667, 0.3333, 0.0687], ["N", 0.8333, 0.6667, 0.0687], ["N", 0.8333, 0.1667, 0.0687], ["Ga", 0.0, 0.5, 0.1102], ["Ga", 0.1667, 0.8333, 0.1102], ["Ga", 0.0, 0.0, 0.1102], ["Ga", 0.1667, 0.3333, 0.1102], ["Ga", 0.3333, 0.6667, 0.1102], ["Ga", 0.3333, 0.1667, 0.1102], ["Ga", 0.5, 0.5, 0.1102], ["Ga", 0.6667, 0.8333, 0.1102], ["Ga", 0.5, 0.0, 0.1102], ["Ga", 0.6667, 0.3333, 0.1102], ["Ga", 0.8333, 0.6667, 0.1102], ["Ga", 0.8333, 0.1667, 0.1102], ["N", 0.1667, 0.6667, 0.1238], ["N", 0.3333, 1.0, 0.1238], ["N", 0.1667, 0.1667, 0.1238], ["N", 0.3333, 0.5, 0.1238], ["N", 0.5, 0.8333, 0.1238], ["N", 0.5, 0.3333, 0.1238], ["N", 0.6667, 0.6667, 0.1238], ["N", 0.8333, 1.0, 0.1238], ["N", 0.6667, 0.1667, 0.1238], ["N", 0.8333, 0.5, 0.1238], ["N", 0.0, 0.8333, 0.1238], ["N", 1.0, 0.3333, 0.1238], ["Ga", 0.1667, 0.6667, 0.1653], ["Ga", 0.3333, 1.0, 0.1653], ["Ga", 0.1667, 0.1667, 0.1653], ["Ga", 0.3333, 0.5, 0.1653], ["Ga", 0.5, 0.8333, 0.1653], ["Ga", 0.5, 0.3333, 0.1653], ["Ga", 0.6667, 0.6667, 0.1653], ["Ga", 0.8333, 1.0, 0.1653], ["Ga", 0.6667, 0.1667, 0.1653], ["Ga", 0.8333, 0.5, 0.1653], ["Ga", 0.0, 0.8333, 0.1653], ["Ga", 1.0, 0.3333, 0.1653], ["N", 0.0, 0.5, 0.1789], ["N", 0.1667, 0.8333, 0.1789], ["N", 0.0, 0.0, 0.1789], ["N", 0.1667, 0.3333, 0.1789], ["N", 0.3333, 0.6667, 0.1789], ["N", 0.3333, 0.1667, 0.1789], ["N", 0.5, 0.5, 0.1789], ["N", 0.6667, 0.8333, 0.1789], ["N", 0.5, 0.0, 0.1789], ["N", 0.6667, 0.3333, 0.1789], ["N", 0.8333, 0.6667, 0.1789], ["N", 0.8333, 0.1667, 0.1789], ["Ga", 0.0, 0.5, 0.2204], ["Ga", 0.1667, 0.8333, 0.2204], ["Ga", 0.0, 0.0, 0.2204], ["Ga", 0.1667, 0.3333, 0.2204], ["Ga", 0.3333, 0.6667, 0.2204], ["Ga", 0.3333, 0.1667, 0.2204], ["Ga", 0.5, 0.5, 0.2204], ["Ga", 0.6667, 0.8333, 0.2204], ["Ga", 0.5, 0.0, 0.2204], ["Ga", 0.6667, 0.3333, 0.2204], ["Ga", 0.8333, 0.6667, 0.2204], ["Ga", 0.8333, 0.1667, 0.2204], ["N", 0.1667, 0.6667, 0.234], ["N", 0.3333, 1.0, 0.234], ["N", 0.1667, 0.1667, 0.234], ["N", 0.3333, 0.5, 0.234], ["N", 0.5, 0.8333, 0.234], ["N", 0.5, 0.3333, 0.234], ["N", 0.6667, 0.6667, 0.234], ["N", 0.8333, 1.0, 0.234], ["N", 0.6667, 0.1667, 0.234], ["N", 0.8333, 0.5, 0.234], ["N", 0.0, 0.8333, 0.234], ["N", 1.0, 0.3333, 0.234], ["H", 0.3333, 1.0, 0.2556], ["H", 0.1667, 0.1667, 0.2556], ["H", 0.3333, 0.5, 0.2556], ["H", 0.5, 0.8333, 0.2556], ["H", 0.6667, 0.6667, 0.2556], ["H", 0.6667, 0.1667, 0.2556], ["H", 0.8333, 0.5, 0.2556], ["H", 0.0, 0.8333, 0.2556], ["H", 1.0, 0.3333, 0.2556], ["Be", 0.8999, 0.6398, 0.8994], ["O", 0.8075, 0.8423, 0.6861], ["O", 0.2261, 0.5451, 0.8676], ["O", 0.9038, 0.1643, 0.9656], ["O", 0.3449, 0.68, 0.6309], ["Ge", 0.9939, 0.809, 0.9476], ["O", 0.0541, 0.8919, 0.7753], ["O", 0.4329, 0.4303, 0.6303], ["O", 0.768, 0.4335, 0.8193], ["O", 0.0636, 0.9425, 0.6653], ["Ge", 0.3092, 0.8634, 0.8954], ["Be", 0.3165, 0.8393, 0.6997], ["Be", 0.0691, 0.4315, 0.7061], ["O", 0.2542, 0.8256, 0.7835], ["O", 0.6479, 0.8573, 0.8223], ["O", 0.1546, 0.3745, 0.6348], ["O", 0.5525, 0.0471, 0.7436], ["O", 0.546, 0.2042, 0.918], ["Be", 0.0737, 0.2445, 0.8396], ["O", 0.6475, 0.2496, 0.8546], ["Ge", 0.2068, 0.6647, 0.8437], ["O", 0.1199, 0.3417, 0.7198], ["O", 0.6194, 0.5776, 0.8468], ["O", 0.4888, 0.9781, 0.8841], ["O", 0.5033, 0.3621, 0.6875], ["O", 0.9169, 0.7081, 0.6251], ["O", 0.9943, 0.7996, 0.7242], ["Be", 0.1091, 0.5206, 0.944], ["O", 0.8652, 0.2042, 0.6357], ["O", 0.6903, 0.6166, 0.6561], ["Be", 0.6275, 0.924, 0.7952], ["Ge", 0.5058, 0.8683, 0.7415], ["O", 0.0019, 0.2033, 0.7716], ["O", 0.854, 0.653, 0.9632], ["Ge", 0.8883, 0.492, 0.7423], ["O", 0.6359, 0.206, 0.6968], ["Ge", 0.6102, 0.3384, 0.7107], ["O", 0.054, 0.5973, 0.8246], ["O", 0.7315, 0.0321, 0.8693], ["O", 0.7983, 0.2441, 0.9111], ["O", 0.508, 0.7523, 0.8693], ["Be", 0.8941, 0.1445, 0.7931], ["O", 0.3835, 0.5121, 0.9115], ["O", 0.1766, 0.1945, 0.8536], ["O", 0.9961, 0.518, 0.9628], ["Ge", 0.7696, 0.168, 0.6942], ["Be", 0.7038, 0.2668, 0.9318], ["Ge", 0.6591, 0.174, 0.7683], ["Be", 0.8573, 0.1514, 0.8951], ["O", 0.8417, 0.6974, 0.8087], ["O", 0.9723, 0.7858, 0.9119], ["O", 0.9767, 0.499, 0.6336], ["Be", 0.5832, 0.9158, 0.8756], ["O", 0.4367, 0.5684, 0.6796], ["Be", 0.2271, 0.2083, 0.9422], ["O", 0.0743, 0.4559, 0.915], ["O", 0.9462, 0.4278, 0.8712], ["Be", 0.1293, 0.1993, 0.886], ["O", 0.494, 0.0252, 0.9614], ["O", 0.6903, 0.8719, 0.9608], ["Ge", 0.3063, 0.1623, 0.8422], ["O", 0.1958, 0.7827, 0.8677], ["Be", 0.7429, 0.928, 0.7036], ["O", 0.5957, 0.4741, 0.7906], ["Ge", 0.3701, 0.6339, 0.8913], ["Ge", 0.846, 0.0081, 0.9471], ["O", 0.5161, 0.9654, 0.634], ["Ge", 0.9527, 0.8105, 0.6896], ["Ge", 0.5345, 0.1619, 0.8807], ["O", 0.8783, 0.6282, 0.8651], ["O", 0.1492, 0.8413, 0.9635], ["O", 0.1441, 0.5096, 0.677], ["O", 0.8128, 0.3148, 0.7543], ["Be", 0.3693, 0.8329, 0.6436], ["O", 0.8402, 0.0982, 0.7195], ["Ge", 0.3158, 0.6068, 0.6655], ["Be", 0.7579, 0.5346, 0.7949], ["O", 0.0624, 0.0582, 0.7293], ["O", 0.6215, 0.8361, 0.7244], ["O", 0.679, 0.8459, 0.636], ["Ge", 0.4558, 0.3037, 0.7766], ["Ge", 0.236, 0.9823, 0.6587], ["O", 0.8602, 0.8675, 0.8568], ["Be", 0.0763, 0.4108, 0.8832], ["O", 0.1426, 0.3761, 0.8196], ["O", 0.275, 0.9627, 0.9181], ["Ge", 0.7999, 0.9733, 0.8428], ["O", 0.3677, 0.7819, 0.6759], ["Be", 0.5274, 0.4921, 0.8205], ["O", 0.4305, 0.5615, 0.8171], ["Be", 0.2084, 0.631, 0.7468], ["Ge", 0.2304, 0.9661, 0.7881], ["Ge", 0.0202, 0.184, 0.7359], ["O", 0.3669, 0.1286, 0.8738], ["O", 0.8828, 0.5891, 0.7709], ["O", 0.7008, 0.4018, 0.6357], ["O", 0.7752, 0.4867, 0.716], ["Ge", 0.0049, 0.367, 0.6499], ["O", 0.3254, 0.1617, 0.9599], ["Ge", 0.8438, 0.5628, 0.647], ["Be", 0.6145, 0.2941, 0.8246], ["O", 0.5064, 0.5374, 0.9634], ["Be", 0.0434, 0.9284, 0.7424], ["O", 0.3263, 0.7704, 0.7299], ["O", 0.5713, 0.2122, 0.7947], ["O", 0.4981, 0.8283, 0.7782], ["O", 0.2637, 0.5837, 0.9613], ["Be", 0.9473, 0.7408, 0.7835], ["O", 0.4527, 0.3046, 0.8258], ["O", 0.2342, 0.8506, 0.6349], ["O", 0.3612, 0.7448, 0.8248], ["O", 0.3153, 0.1323, 0.6378], ["O", 0.2967, 0.9597, 0.691], ["O", 0.9197, 0.3293, 0.6852], ["O", 0.9757, 0.9564, 0.9611], ["Be", 0.7259, 0.7722, 0.6582], ["O", 0.855, 0.5077, 0.9166], ["O", 0.3275, 0.3611, 0.7746], ["O", 0.3196, 0.1248, 0.7714], ["Ge", 0.3492, 0.4938, 0.9482], ["O", 0.9342, 0.6479, 0.6778], ["O", 0.2336, 0.002, 0.8247], ["O", 0.6934, 0.0032, 0.6782], ["O", 0.9279, 0.1158, 0.8244], ["Be", 0.9089, 0.4076, 0.9056], ["Be", 0.8527, 0.5064, 0.9502], ["O", 0.1926, 0.1905, 0.9127], ["O", 0.257, 0.5913, 0.7755], ["O", 0.2218, 0.3256, 0.9614], ["Be", 0.6349, 0.9513, 0.6484], ["Ge", 0.8989, 0.4997, 0.8446], ["O", 0.8628, 0.0317, 0.9119], ["Ge", 0.2768, 0.4601, 0.7951], ["O", 0.0592, 0.5404, 0.7314], ["O", 0.7291, 0.0803, 0.7885], ["Be", 0.3392, 0.7525, 0.7906], ["Ge", 0.4029, 0.081, 0.941], ["O", 0.0206, 0.2486, 0.8769], ["O", 0.5443, 0.2986, 0.745], ["Ge", 0.5166, 0.4833, 0.6624], ["Be", 0.4895, 0.7114, 0.8321], ["O", 0.7206, 0.351, 0.96], ["Ge", 0.7911, 0.6983, 0.8438], ["O", 0.3375, 0.7418, 0.9136]]}, "structure_after_r2scan": {"lattice_angstrom": [[9.567, 5.524, 0.0], [-9.567, 5.524, 0.0], [0.0, 0.0, 47.135]], "sites_fractional": [["Ga", 0.9987, 0.5046, 0.5936], ["Ga", 0.177, 0.8366, 0.5958], ["Ga", 0.0027, 0.0037, 0.5905], ["Ga", 0.1675, 0.3421, 0.5976], ["Ga", 0.3342, 0.6636, 0.5916], ["Ga", 0.3372, 0.1663, 0.599], ["Ga", 0.4953, 0.4925, 0.5954], ["Ga", 0.6619, 0.8281, 0.5959], ["Ga", 0.5045, 0.0003, 0.5956], ["Ga", 0.6727, 0.3437, 0.5976], ["Ga", 0.8342, 0.6745, 0.5919], ["Ga", 0.8393, 0.1763, 0.5969], ["N", 0.1673, 0.6689, 0.5808], ["N", 0.3392, 0.0038, 0.5818], ["N", 0.1705, 0.1731, 0.5841], ["N", 0.333, 0.4971, 0.5805], ["N", 0.5024, 0.8337, 0.5802], ["N", 0.5008, 0.3287, 0.5823], ["N", 0.6606, 0.6636, 0.5812], ["N", 0.8327, 0.0012, 0.5832], ["N", 0.6702, 0.1728, 0.5836], ["N", 0.8338, 0.5068, 0.5804], ["N", 0.0098, 0.8403, 0.5815], ["N", 0.002, 0.338, 0.5808], ["Ga", 0.1662, 0.667, 0.5398], ["Ga", 0.3348, 0.0012, 0.5408], ["Ga", 0.1697, 0.17, 0.541], ["Ga", 0.3331, 0.4989, 0.5399], ["Ga", 0.5007, 0.834, 0.5397], ["Ga", 0.5004, 0.332, 0.5411], ["Ga", 0.6642, 0.6657, 0.5401], ["Ga", 0.8317, 0.0005, 0.5405], ["Ga", 0.667, 0.1681, 0.5415], ["Ga", 0.8326, 0.4994, 0.5398], ["Ga", 0.0023, 0.8337, 0.5395], ["Ga", 0.0006, 0.3338, 0.5403], ["N", 0.0, 0.5, 0.5266], ["N", 0.1667, 0.8333, 0.5266], ["N", 0.0, 0.0, 0.5266], ["N", 0.1667, 0.3333, 0.5266], ["N", 0.3333, 0.6667, 0.5266], ["N", 0.3333, 0.1667, 0.5266], ["N", 0.5, 0.5, 0.5266], ["N", 0.6667, 0.8333, 0.5266], ["N", 0.5, 0.0, 0.5266], ["N", 0.6667, 0.3333, 0.5266], ["N", 0.8333, 0.6667, 0.5266], ["N", 0.8333, 0.1667, 0.5266], ["Ga", 0.0, 0.5, 0.4851], ["Ga", 0.1667, 0.8333, 0.4851], ["Ga", 0.0, 0.0, 0.4851], ["Ga", 0.1667, 0.3333, 0.4851], ["Ga", 0.3333, 0.6667, 0.4851], ["Ga", 0.3333, 0.1667, 0.4851], ["Ga", 0.5, 0.5, 0.4851], ["Ga", 0.6667, 0.8333, 0.4851], ["Ga", 0.5, 0.0, 0.4851], ["Ga", 0.6667, 0.3333, 0.4851], ["Ga", 0.8333, 0.6667, 0.4851], ["Ga", 0.8333, 0.1667, 0.4851], ["N", 0.1667, 0.6667, 0.4715], ["N", 0.3333, 1.0, 0.4715], ["N", 0.1667, 0.1667, 0.4715], ["N", 0.3333, 0.5, 0.4715], ["N", 0.5, 0.8333, 0.4715], ["N", 0.5, 0.3333, 0.4715], ["N", 0.6667, 0.6667, 0.4715], ["N", 0.8333, 1.0, 0.4715], ["N", 0.6667, 0.1667, 0.4715], ["N", 0.8333, 0.5, 0.4715], ["N", 0.0, 0.8333, 0.4715], ["N", 1.0, 0.3333, 0.4715], ["Ga", 0.1667, 0.6667, 0.43], ["Ga", 0.3333, 1.0, 0.43], ["Ga", 0.1667, 0.1667, 0.43], ["Ga", 0.3333, 0.5, 0.43], ["Ga", 0.5, 0.8333, 0.43], ["Ga", 0.5, 0.3333, 0.43], ["Ga", 0.6667, 0.6667, 0.43], ["Ga", 0.8333, 1.0, 0.43], ["Ga", 0.6667, 0.1667, 0.43], ["Ga", 0.8333, 0.5, 0.43], ["Ga", 0.0, 0.8333, 0.43], ["Ga", 1.0, 0.3333, 0.43], ["N", 0.0, 0.5, 0.4164], ["N", 0.1667, 0.8333, 0.4164], ["N", 0.0, 0.0, 0.4164], ["N", 0.1667, 0.3333, 0.4164], ["N", 0.3333, 0.6667, 0.4164], ["N", 0.3333, 0.1667, 0.4164], ["N", 0.5, 0.5, 0.4164], ["N", 0.6667, 0.8333, 0.4164], ["N", 0.5, 0.0, 0.4164], ["N", 0.6667, 0.3333, 0.4164], ["N", 0.8333, 0.6667, 0.4164], ["N", 0.8333, 0.1667, 0.4164], ["Ga", 0.0, 0.5, 0.3749], ["Ga", 0.1667, 0.8333, 0.3749], ["Ga", 0.0, 0.0, 0.3749], ["Ga", 0.1667, 0.3333, 0.3749], ["Ga", 0.3333, 0.6667, 0.3749], ["Ga", 0.3333, 0.1667, 0.3749], ["Ga", 0.5, 0.5, 0.3749], ["Ga", 0.6667, 0.8333, 0.3749], ["Ga", 0.5, 0.0, 0.3749], ["Ga", 0.6667, 0.3333, 0.3749], ["Ga", 0.8333, 0.6667, 0.3749], ["Ga", 0.8333, 0.1667, 0.3749], ["N", 0.1667, 0.6667, 0.3613], ["N", 0.3333, 1.0, 0.3613], ["N", 0.1667, 0.1667, 0.3613], ["N", 0.3333, 0.5, 0.3613], ["N", 0.5, 0.8333, 0.3613], ["N", 0.5, 0.3333, 0.3613], ["N", 0.6667, 0.6667, 0.3613], ["N", 0.8333, 1.0, 0.3613], ["N", 0.6667, 0.1667, 0.3613], ["N", 0.8333, 0.5, 0.3613], ["N", 0.0, 0.8333, 0.3613], ["N", 1.0, 0.3333, 0.3613], ["H", 0.3333, 1.0, 0.3396], ["H", 0.1667, 0.1667, 0.3396], ["H", 0.3333, 0.5, 0.3396], ["H", 0.5, 0.8333, 0.3396], ["H", 0.6667, 0.6667, 0.3396], ["H", 0.6667, 0.1667, 0.3396], ["H", 0.8333, 0.5, 0.3396], ["H", 0.0, 0.8333, 0.3396], ["H", 1.0, 0.3333, 0.3396], ["Ga", 0.9976, 0.5009, 0.0009], ["Ga", 0.1624, 0.8324, 0.0011], ["Ga", 0.993, 0.9929, 0.0016], ["Ga", 0.1655, 0.3292, 0.9995], ["Ga", 0.3235, 0.6579, 0.9999], ["Ga", 0.3315, 0.1651, 0.0001], ["Ga", 0.5012, 0.5013, 0.0009], ["Ga", 0.6646, 0.8321, 0.9994], ["Ga", 0.4973, 0.9994, 0.9994], ["Ga", 0.6715, 0.3316, 0.9976], ["Ga", 0.8308, 0.6624, 0.002], ["Ga", 0.8369, 0.1651, 0.0009], ["N", 0.1656, 0.6678, 0.014], ["N", 0.3315, 0.9998, 0.0137], ["N", 0.1629, 0.1617, 0.0128], ["N", 0.3305, 0.4961, 0.0142], ["N", 0.4929, 0.8283, 0.0117], ["N", 0.5017, 0.3314, 0.0119], ["N", 0.6665, 0.6674, 0.014], ["N", 0.8306, 0.9958, 0.0152], ["N", 0.6674, 0.1641, 0.0128], ["N", 0.8297, 0.4959, 0.0147], ["N", 0.9962, 0.8304, 0.0151], ["N", 0.0036, 0.3358, 0.0135], ["Ga", 0.1668, 0.6669, 0.0552], ["Ga", 0.3333, 0.0, 0.055], ["Ga", 0.1661, 0.1662, 0.0549], ["Ga", 0.3328, 0.4996, 0.0552], ["Ga", 0.499, 0.8327, 0.0542], ["Ga", 0.5012, 0.3333, 0.0543], ["Ga", 0.667, 0.6675, 0.0552], ["Ga", 0.8328, 0.9993, 0.0556], ["Ga", 0.6669, 0.1669, 0.0545], ["Ga", 0.8325, 0.499, 0.0554], ["Ga", 0.9995, 0.833, 0.0558], ["Ga", 0.001, 0.3339, 0.0549], ["N", 0.0, 0.5, 0.0687], ["N", 0.1667, 0.8333, 0.0687], ["N", 0.0, 0.0, 0.0687], ["N", 0.1667, 0.3333, 0.0687], ["N", 0.3333, 0.6667, 0.0687], ["N", 0.3333, 0.1667, 0.0687], ["N", 0.5, 0.5, 0.0687], ["N", 0.6667, 0.8333, 0.0687], ["N", 0.5, 0.0, 0.0687], ["N", 0.6667, 0.3333, 0.0687], ["N", 0.8333, 0.6667, 0.0687], ["N", 0.8333, 0.1667, 0.0687], ["Ga", 0.0, 0.5, 0.1102], ["Ga", 0.1667, 0.8333, 0.1102], ["Ga", 0.0, 0.0, 0.1102], ["Ga", 0.1667, 0.3333, 0.1102], ["Ga", 0.3333, 0.6667, 0.1102], ["Ga", 0.3333, 0.1667, 0.1102], ["Ga", 0.5, 0.5, 0.1102], ["Ga", 0.6667, 0.8333, 0.1102], ["Ga", 0.5, 0.0, 0.1102], ["Ga", 0.6667, 0.3333, 0.1102], ["Ga", 0.8333, 0.6667, 0.1102], ["Ga", 0.8333, 0.1667, 0.1102], ["N", 0.1667, 0.6667, 0.1238], ["N", 0.3333, 1.0, 0.1238], ["N", 0.1667, 0.1667, 0.1238], ["N", 0.3333, 0.5, 0.1238], ["N", 0.5, 0.8333, 0.1238], ["N", 0.5, 0.3333, 0.1238], ["N", 0.6667, 0.6667, 0.1238], ["N", 0.8333, 1.0, 0.1238], ["N", 0.6667, 0.1667, 0.1238], ["N", 0.8333, 0.5, 0.1238], ["N", 0.0, 0.8333, 0.1238], ["N", 1.0, 0.3333, 0.1238], ["Ga", 0.1667, 0.6667, 0.1653], ["Ga", 0.3333, 1.0, 0.1653], ["Ga", 0.1667, 0.1667, 0.1653], ["Ga", 0.3333, 0.5, 0.1653], ["Ga", 0.5, 0.8333, 0.1653], ["Ga", 0.5, 0.3333, 0.1653], ["Ga", 0.6667, 0.6667, 0.1653], ["Ga", 0.8333, 1.0, 0.1653], ["Ga", 0.6667, 0.1667, 0.1653], ["Ga", 0.8333, 0.5, 0.1653], ["Ga", 0.0, 0.8333, 0.1653], ["Ga", 1.0, 0.3333, 0.1653], ["N", 0.0, 0.5, 0.1789], ["N", 0.1667, 0.8333, 0.1789], ["N", 0.0, 0.0, 0.1789], ["N", 0.1667, 0.3333, 0.1789], ["N", 0.3333, 0.6667, 0.1789], ["N", 0.3333, 0.1667, 0.1789], ["N", 0.5, 0.5, 0.1789], ["N", 0.6667, 0.8333, 0.1789], ["N", 0.5, 0.0, 0.1789], ["N", 0.6667, 0.3333, 0.1789], ["N", 0.8333, 0.6667, 0.1789], ["N", 0.8333, 0.1667, 0.1789], ["Ga", 0.0, 0.5, 0.2204], ["Ga", 0.1667, 0.8333, 0.2204], ["Ga", 0.0, 0.0, 0.2204], ["Ga", 0.1667, 0.3333, 0.2204], ["Ga", 0.3333, 0.6667, 0.2204], ["Ga", 0.3333, 0.1667, 0.2204], ["Ga", 0.5, 0.5, 0.2204], ["Ga", 0.6667, 0.8333, 0.2204], ["Ga", 0.5, 0.0, 0.2204], ["Ga", 0.6667, 0.3333, 0.2204], ["Ga", 0.8333, 0.6667, 0.2204], ["Ga", 0.8333, 0.1667, 0.2204], ["N", 0.1667, 0.6667, 0.234], ["N", 0.3333, 1.0, 0.234], ["N", 0.1667, 0.1667, 0.234], ["N", 0.3333, 0.5, 0.234], ["N", 0.5, 0.8333, 0.234], ["N", 0.5, 0.3333, 0.234], ["N", 0.6667, 0.6667, 0.234], ["N", 0.8333, 1.0, 0.234], ["N", 0.6667, 0.1667, 0.234], ["N", 0.8333, 0.5, 0.234], ["N", 0.0, 0.8333, 0.234], ["N", 1.0, 0.3333, 0.234], ["H", 0.3333, 1.0, 0.2556], ["H", 0.1667, 0.1667, 0.2556], ["H", 0.3333, 0.5, 0.2556], ["H", 0.5, 0.8333, 0.2556], ["H", 0.6667, 0.6667, 0.2556], ["H", 0.6667, 0.1667, 0.2556], ["H", 0.8333, 0.5, 0.2556], ["H", 0.0, 0.8333, 0.2556], ["H", 1.0, 0.3333, 0.2556], ["Be", 0.8985, 0.6459, 0.8987], ["O", 0.807, 0.8406, 0.6825], ["O", 0.229, 0.5437, 0.8666], ["O", 0.89, 0.1604, 0.9648], ["O", 0.3357, 0.6738, 0.63], ["Ge", 0.9895, 0.813, 0.9469], ["O", 0.0492, 0.8903, 0.7736], ["O", 0.4283, 0.4269, 0.6309], ["O", 0.7863, 0.4291, 0.8172], ["O", 0.0648, 0.9437, 0.6634], ["Ge", 0.3104, 0.8632, 0.8947], ["Be", 0.3113, 0.8326, 0.6984], ["Be", 0.0565, 0.4268, 0.7051], ["O", 0.2531, 0.83, 0.7828], ["O", 0.6484, 0.861, 0.8196], ["O", 0.1496, 0.383, 0.6347], ["O", 0.5421, 0.0399, 0.7414], ["O", 0.5414, 0.2038, 0.9168], ["Be", 0.0787, 0.2377, 0.8309], ["O", 0.6496, 0.2592, 0.8549], ["Ge", 0.2124, 0.6666, 0.8432], ["O", 0.1103, 0.3359, 0.717], ["O", 0.6192, 0.575, 0.8458], ["O", 0.4827, 0.9824, 0.8806], ["O", 0.4733, 0.3344, 0.6903], ["O", 0.8381, 0.7112, 0.6298], ["O", 0.9912, 0.7971, 0.7228], ["Be", 0.1095, 0.529, 0.9441], ["O", 0.8627, 0.2083, 0.635], ["O", 0.6633, 0.59, 0.6653], ["Be", 0.6238, 0.9272, 0.7928], ["Ge", 0.5011, 0.8631, 0.7395], ["O", 0.9949, 0.19, 0.7687], ["O", 0.8513, 0.6564, 0.9629], ["Ge", 0.8783, 0.4866, 0.7403], ["O", 0.6247, 0.1961, 0.6948], ["Ge", 0.5964, 0.322, 0.7111], ["O", 0.0608, 0.6001, 0.8239], ["O", 0.7256, 0.0362, 0.8661], ["O", 0.7991, 0.254, 0.9119], ["O", 0.5093, 0.7559, 0.8675], ["Be", 0.8826, 0.1432, 0.7893], ["O", 0.3827, 0.5125, 0.911], ["O", 0.1542, 0.1864, 0.8527], ["O", 0.9934, 0.5212, 0.9628], ["Ge", 0.7605, 0.1596, 0.6923], ["Be", 0.699, 0.2712, 0.9314], ["Ge", 0.6428, 0.1754, 0.7654], ["Be", 0.8599, 0.1621, 0.8976], ["O", 0.8458, 0.6914, 0.8084], ["O", 0.9685, 0.7921, 0.9112], ["O", 0.9664, 0.502, 0.6321], ["Be", 0.5806, 0.9206, 0.8733], ["O", 0.3988, 0.5378, 0.681], ["Be", 0.2194, 0.2072, 0.9413], ["O", 0.0777, 0.4703, 0.9149], ["O", 0.9484, 0.4329, 0.8712], ["Be", 0.1148, 0.1941, 0.8861], ["O", 0.4908, 0.0287, 0.9609], ["O", 0.6789, 0.8639, 0.9614], ["Ge", 0.2901, 0.1631, 0.8404], ["O", 0.1956, 0.7802, 0.8674], ["Be", 0.735, 0.9177, 0.7005], ["O", 0.5999, 0.4685, 0.7913], ["Ge", 0.3747, 0.6361, 0.89], ["Ge", 0.8304, 0.0022, 0.947], ["O", 0.5074, 0.9558, 0.6332], ["Ge", 0.9531, 0.8155, 0.6884], ["Ge", 0.5266, 0.1661, 0.8792], ["O", 0.8786, 0.6324, 0.8642], ["O", 0.1464, 0.8482, 0.9628], ["O", 0.127, 0.5123, 0.6762], ["O", 0.807, 0.3114, 0.7528], ["Be", 0.3605, 0.8249, 0.6428], ["O", 0.8344, 0.0903, 0.7168], ["Ge", 0.2984, 0.595, 0.6641], ["Be", 0.7611, 0.5301, 0.7943], ["O", 0.0593, 0.0537, 0.7259], ["O", 0.6139, 0.8281, 0.7219], ["O", 0.6599, 0.8237, 0.6352], ["Ge", 0.4491, 0.3024, 0.7789], ["Ge", 0.2369, 0.9818, 0.6581], ["O", 0.8601, 0.8726, 0.8539], ["Be", 0.0744, 0.4113, 0.8842], ["O", 0.1531, 0.3728, 0.8145], ["O", 0.2752, 0.9653, 0.9164], ["Ge", 0.7975, 0.9789, 0.8407], ["O", 0.361, 0.7731, 0.6747], ["Be", 0.526, 0.4936, 0.8194], ["O", 0.4385, 0.5714, 0.8138], ["Be", 0.2019, 0.6282, 0.745], ["Ge", 0.2239, 0.9661, 0.7878], ["Ge", 0.0135, 0.1772, 0.7329], ["O", 0.3671, 0.1502, 0.8718], ["O", 0.8758, 0.5877, 0.7685], ["O", 0.6884, 0.3971, 0.6356], ["O", 0.7611, 0.4757, 0.7138], ["Ge", 0.9952, 0.3738, 0.6495], ["O", 0.3215, 0.1635, 0.9591], ["Ge", 0.8064, 0.5601, 0.6503], ["Be", 0.6519, 0.2852, 0.8229], ["O", 0.5019, 0.5359, 0.963], ["Be", 0.0415, 0.9271, 0.7408], ["O", 0.3197, 0.7656, 0.7284], ["O", 0.5682, 0.2035, 0.7964], ["O", 0.4944, 0.8266, 0.7763], ["O", 0.2637, 0.5884, 0.961], ["Be", 0.9428, 0.7381, 0.7816], ["O", 0.4098, 0.306, 0.8201], ["O", 0.2276, 0.8461, 0.6342], ["O", 0.3628, 0.7487, 0.8232], ["O", 0.3202, 0.1321, 0.6373], ["O", 0.2951, 0.956, 0.6901], ["O", 0.9057, 0.3262, 0.6844], ["O", 0.9662, 0.9562, 0.9608], ["Be", 0.7317, 0.7555, 0.6538], ["O", 0.8554, 0.5159, 0.9164], ["O", 0.346, 0.382, 0.7683], ["O", 0.3125, 0.1265, 0.7714], ["Ge", 0.3464, 0.4963, 0.9475], ["O", 0.9332, 0.6522, 0.6756], ["O", 0.221, 0.9995, 0.8244], ["O", 0.6852, 0.9952, 0.6762], ["O", 0.9224, 0.1212, 0.8211], ["Be", 0.9098, 0.4162, 0.9057], ["Be", 0.8504, 0.5109, 0.9499], ["O", 0.1813, 0.1793, 0.9121], ["O", 0.2553, 0.5944, 0.7736], ["O", 0.2164, 0.3273, 0.9602], ["Be", 0.6175, 0.9292, 0.648], ["Ge", 0.9075, 0.5081, 0.8443], ["O", 0.8321, 0.0205, 0.9117], ["Ge", 0.2885, 0.4683, 0.791], ["O", 0.0505, 0.5356, 0.7301], ["O", 0.721, 0.0814, 0.7852], ["Be", 0.3367, 0.7551, 0.7889], ["Ge", 0.3986, 0.0822, 0.9402], ["O", 0.011, 0.2487, 0.8825], ["O", 0.5493, 0.2827, 0.7474], ["Ge", 0.4865, 0.4589, 0.6656], ["Be", 0.4925, 0.7183, 0.8292], ["O", 0.7155, 0.3561, 0.9594], ["Ge", 0.7897, 0.7005, 0.8426], ["O", 0.3475, 0.7474, 0.9127]]}, "definitions": "The barrier for holes is the channel's valence edge less the insulator's, and that for electrons is the insulator's conduction edge less the channel's. By our own rule, the glass's valence edge passes over one filled level for every 20 anions, which in oxides usually puts it 0.2 to 0.7 eV under the highest, and with nitrogen can put it further. Its conduction edge passes over up to as many empty levels that are spread over fewer than ten atoms.", "run_times": ["r²SCAN and HSE06 on the channel's crystal (4 atoms): 11 s on 16 vCPUs (Intel Xeon).", "melt, quench and vibrations of the glass with PET-MAD, 6 runs (125 atoms): 2,132 to 2,856 s each on 4 vCPUs (AMD EPYC).", "r²SCAN relaxation of the glass in the DFT code, 6 runs (125 atoms): 240 to 621 s each on 16 vCPUs (Intel Xeon).", "levels of the glass in the DFT code, once with HSE06 and twice with dielectric-dependent PBE0, 6 runs (125 atoms): 459 to 2,367 s each on 16 vCPUs (Intel Xeon).", "melt and quench of the insulator on the channel with PET-MAD, 10 runs (312 atoms): 1,367 to 1,935 s each on 16 vCPUs (AMD EPYC).", "r²SCAN relaxation of the stack in the DFT code, 10 runs (402 atoms): 409 to 1,261 s each on 16 vCPUs (Intel Xeon)."]}